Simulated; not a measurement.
{"formula": "AgAlS2", "space_group": "R-3m", "property": "spin–orbit splittings at the band edges", "method": {"name": "r²SCAN with spin–orbit coupling", "program": "dft", "known_error": "In our tests on 11 semiconductors with no atom heavier than tellurium, r²SCAN's split-off energies were typically 5% under the measured ones (in Carrier and Wei, arXiv:cond-mat/0403409), while its gaps are usually too narrow, and its spin splittings have had only one test against measurement (Sakano et al., arXiv:1205.3005)."}, "notes": ["The bands, and so the gap, were made self-consistent with spin–orbit coupling, with no atom moved.", "The crystal has an inversion, which with time reversal keeps every level twofold, so no band's spins are split.", "Coordinates of k are in the reciprocal axes of the conventional cell.", "The remaining notes are on the crystal's structure and ground state.", "r²SCAN puts Cu's and Ag's filled d levels too high, so such a compound's gap is typically 0.6 to 1.1 eV too narrow, and can close."], "values": {"r²SCAN_gap_without_the_coupling_eV": 2.16, "r²SCAN_gap_with_the_coupling_eV": 2.15, "valence_top_at": "near k = (0, 0.13, 1.06)", "conduction_bottom_at": "zone-boundary point k = (0.5, 0, 0.5)", "valence_spin_splitting_meV": 0, "valence_spin_splitting_coefficient_α_eV_Å": 0, "conduction_spin_splitting_meV": 0, "conduction_spin_splitting_coefficient_α_eV_Å": 0}, "measured": ["Measured on AgAlS2 (I-42d): band gap 3.13 eV (single crystal, room-temperature gap).", "Measured on AgAlS2 (chalcopyrite, I-42d): band gap 3.13 eV."], "structure": {"cell": {"a": 3.53, "c": 21.859}, "sites": [["Ag", "3a", 0, 0, 0], ["Al", "3b", 0, 0, 0.5], ["S", "6c", 0, 0, 0.108]], "relaxed_in": "r²SCAN", "starting_structure": "a calculated one from the Alexandria database"}, "ground_state": {"method": "r²SCAN", "program": "dft", "energy_above_hull_meV_per_atom": 57, "magnetic_order": "none"}, "notes_on_the_results": {"notes": ["Without the coupling, neither edge is a threefold level that lies clear of the other bands, so no split-off energy is given.", "The remaining notes are on the crystal's structure and ground state.", "The crystal lies 57 meV per atom above another structure of this formula, a measured one (COD 1509153) in space group I-42d."]}, "run_times": {"this_property": ["r²SCAN+SOC single point with band energies (4 atoms, 196 k-points, with a search for the band edges over many further k-points): 6 s on 16 vCPUs (AMD EPYC)."]}}